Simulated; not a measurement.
{"what": "The passage of one Cd atom through monolayer 1H-WS₂ with no defect.", "series": ["Metals through monolayer 1H-WS₂ with no defect (the metal changes)", "Cd through openings in monolayer 1H-WS₂ (the opening changes)", "Cd through sheets with no defect (the sheet changes)"], "method": "Plane-wave PAW DFT in our DFT code, with a smooth cutoff about 390 eV, Gaussian smearing of 0.01 eV, a dipole correction and a search for lower electronic states at each minimum and top. Structures, and every value that names no other method, are from r²SCAN+rVV10 on Γ alone, at its own lattice constant. The values of HSE06+rVV10, rev-vdW-DF2, RPBE are single points at those structures, and not their own minima or saddles. HSE06's rVV10 has our DFT code's own fitted damping. RPBE has no dispersion. Each value under energies includes the change that r²SCAN+rVV10 gave on a Γ-centred 3×3 k-mesh. The periodic cell is neutral, with one guest, and the sheet free-standing, with no substrate, metal film or field. Energies are static, with no zero-point or thermal terms, and with collinear spin and no spin–orbit coupling.", "search": "The learned potential PET-MAD-S 1.6 proposed the structures: it dropped the atom on up to ten spots of each face (or of one, where they're alike) and put it at 16 random places in the sheet, all within 2.4 Å of the cell's middle, and relaxed 9 ways through, of which 2 had their minima relaxed in DFT. The minima and tops given here were then relaxed in r²SCAN+rVV10, with every atom free and the cell fixed, the tops by a climbing elastic band. The atom was also dropped on any of the usual sites that those lacked in r²SCAN+rVV10 itself. The path is the lowest over all those hops, which may be joined through copies by symmetry. Hops that looked far lower than the highest weren't climbed. No path was tried on which the atom stays behind in place of one of the sheet's, so a lower route may exist.", "lab_check": "The barriers are unchecked, as we found no measured one for a metal's passage through a known opening. Against related measurements, mostly on supported sheets or bulk crystals, r²SCAN+rVV10 missed two of our marks. Taking a top under the free atom's energy plus 0.3 eV as passable, it gave 4 of 5 reported outcomes (3 of them inferred with DFT's help), but not the only one that was blocked, Au at bilayer silica. For K on graphene it gave a binding 46% (0.46 eV) stronger, and a height just over 7% lower, than those on graphite, against marks of 25% and 7%. It met our marks on 6 bond lengths in graphene's holes (1.2% off on average; 4 are EXAFS fits of N-doped carbon powders) and on adatoms' sites and magnetism (5 of 6 right, but not Co's site).", "known_errors": "The search can miss a lower path or minimum. A second one, with other random starts and twice the effort, moved 5 of 58 random cases' barriers by over 0.1 eV: one down by 0.4 eV (53%), and four up by 8 to 14%. Another learned potential led DFT to a barrier over 0.1 eV lower in 2 of 27 (by 4 to 5%), and to such a deeper minimum in 1 of 28 (by 7% of its binding). Cells about twice as large moved 10 barriers by 0.05 eV on average (1.5% of their mean, but 45% of the smallest), and their binding energies by up to 7%, though the cases that depend most on the k-mesh weren't among them. In 4 cases VASP, on the same structures, differed by up to 0.02 eV in the barrier (at most 8%) and up to 0.13 eV in the binding energy (29% of that one).", "definitions": "A minimum counts if the guest has pulled none of the sheet's atoms from its place, or else only where no other was found. A landing is the lowest such one that an atom dropped from that side relaxed into, which can lie within the sheet, or at which the proposed paths stopped at over 2.1 Å from the middle on that side, if the way from there has the same top. A barrier is the path's top over that landing, so it leaves out the energy to get away again afterwards. The binding energy is the free atom's and the empty sheet's, less that of the deepest minimum that counts, which needn't lie on the path. A height is over the sheet's middle plane, as that lies about the atom. The solid metal is hcp Cd.", "empty_sheet": {"cell": "W27S54", "unstrained_lattice_constant_A": 3.17, "faces_are_alike": true, "widest_straight_channel_radius_to_the_nuclei_A": 1.83, "cell_moment_muB": {"r²SCAN+rVV10": 0.0, "HSE06+rVV10": 0.0, "rev-vdW-DF2": 0.0, "RPBE": 0.0}, "highest_filled_and_lowest_empty_level_from_the_upper_vacuum_eV": {"r²SCAN+rVV10": [-5.95, -3.98], "HSE06+rVV10": [-6.19, -3.83]}}, "free_atom_moment_muB": {"r²SCAN+rVV10": 0.0, "HSE06+rVV10": 0.0, "rev-vdW-DF2": 0.0, "RPBE": 0.0}, "energies": {"barrier_from_above_eV": {"r²SCAN+rVV10": 8.61, "HSE06+rVV10": 8.41, "rev-vdW-DF2": 8.95, "RPBE": 9.7}, "binding_energy_eV": {"r²SCAN+rVV10": 0.21, "HSE06+rVV10": 0.22, "rev-vdW-DF2": 0.16, "RPBE": -0.15}, "top_over_the_free_atom_eV": {"r²SCAN+rVV10": 8.39, "HSE06+rVV10": 8.19, "rev-vdW-DF2": 8.78, "RPBE": 9.85}, "deepest_minimum_over_the_solid_metal_eV": {"r²SCAN+rVV10": 1.11}, "top_over_the_solid_metal_eV": {"r²SCAN+rVV10": 9.72}}, "agreement": {"barrier_from_above": "The 4 functionals span 1.29 eV (15% of r²SCAN+rVV10's value), and agree on the sign.", "binding_energy": "The 4 functionals span 0.37 eV (176% of r²SCAN+rVV10's value), and differ in sign.", "top_over_the_free_atom": "The 4 functionals span 1.66 eV (20% of r²SCAN+rVV10's value), and agree on the sign."}, "rates": {"about": "log₁₀ of the passages a second of an atom at the upper landing, by Arrhenius's law with an assumed, and not calculated, attempt frequency of 10¹³ per second. It leaves out getting away on the far side, and the atom's leaving by easier ways.", "at_100_C": {"r²SCAN+rVV10": -103.3, "HSE06+rVV10": -100.6, "rev-vdW-DF2": -107.9, "RPBE": -118.0, "spread_in_decades": 17.4}, "at_400_C": {"r²SCAN+rVV10": -51.5, "HSE06+rVV10": -50.0, "rev-vdW-DF2": -54.0, "RPBE": -59.6, "spread_in_decades": 9.7}}, "landing_from_above": {"height_A": 4.51, "nearest_neighbours_A": {"S": [3.47, 3.47, 3.48]}, "guest_hirshfeld_moment_muB": 0.0, "guest_bader_charge_e": 0.08, "largest_move_of_a_sheet_atom_A": 0.01, "cell_moment_muB": {"r²SCAN+rVV10": 0.0, "HSE06+rVV10": 0.0, "rev-vdW-DF2": 0.0, "RPBE": 0.0}, "highest_filled_and_lowest_empty_level_from_the_upper_vacuum_eV": {"r²SCAN+rVV10": [-5.57, -4.0], "HSE06+rVV10": [-5.71, -3.83]}}, "top_of_the_path": {"height_A": 0.0, "nearest_neighbours_A": {"S": [2.4, 2.4], "W": [2.46, 2.61, 2.9, 2.93]}, "guest_hirshfeld_moment_muB": 0.0, "guest_bader_charge_e": 0.47, "sheet_bonds_opened": ["S–W from 2.41 to 4.36 Å", "S–W from 2.41 to 4.36 Å"], "sheet_bonds_made": ["S–W from 3.98 to 2.49 Å", "S–W from 3.98 to 2.49 Å"], "largest_move_of_a_sheet_atom_A": 1.6, "cell_moment_muB": {"r²SCAN+rVV10": 0.0, "HSE06+rVV10": 0.0, "rev-vdW-DF2": 0.0, "RPBE": 0.0}, "highest_filled_and_lowest_empty_level_from_the_upper_vacuum_eV": {"r²SCAN+rVV10": [-5.32, -4.64], "HSE06+rVV10": [-5.56, -4.53]}, "energy_of_bending_the_sheet_alone_eV": 8.89}, "path": {"about": "From above to below, in r²SCAN+rVV10, without the finer mesh. Energies count from the landing from above, and the images' include the smearing's entropy.", "steps": [{"minimum_eV": 0.0, "height_A": 4.51, "nearest_neighbours_A": {"S": [3.47, 3.47, 3.48]}}, {"hop": "climbed", "top_eV": 8.54, "images_height_A": [4.53, 3.43, 2.65, 1.29, 0.0, -1.37, -2.63, -4.55, -4.53], "images_eV": [0.01, 1.09, 3.74, 7.97, 8.54, 7.86, 3.76, 0.01, 0.01], "images_cell_moment_muB": [0, 0, 0, 0, 0, 0, 0, 0, 0]}, {"minimum_eV": 0.0, "height_A": -4.51, "nearest_neighbours_A": {"S": [3.47, 3.47, 3.48]}}], "higher_paths_tops_eV": [9.11]}, "structures": {"about": "Cartesian positions in Å, from r²SCAN+rVV10, of the guest and of 24 of the sheet's atoms about its way.", "cell": [[14.265, 8.236, 0.0], [-14.265, 8.236, 0.0], [0.0, 0.0, 17.0]], "empty": ["W 3.17 1.83 0.00", "S -3.17 3.66 1.56", "S -3.17 3.66 -1.56", "W 0.00 1.83 0.00", "S 1.59 0.92 1.56", "S 1.59 0.92 -1.56", "W -1.58 4.58 0.00", "S 0.00 3.66 1.56", "S 0.00 3.66 -1.56", "W 1.59 4.58 0.00", "S 3.17 3.66 1.56", "W -1.58 -0.92 0.00", "S 0.00 -1.83 1.56", "S 0.00 -1.83 -1.56", "W 1.59 -0.92 0.00", "S 3.17 -1.83 1.56", "S 3.17 -1.83 -1.56", "S -3.17 -1.83 1.56", "S -3.17 -1.83 -1.56", "S -4.76 0.92 1.56", "S -4.76 0.92 -1.56", "W -3.17 1.83 0.00", "S -1.58 0.92 1.56", "S -1.58 0.92 -1.56"], "landing_from_above": ["Cd 0.00 1.83 4.52", "W 3.17 1.83 0.00", "S -3.17 3.66 1.56", "S -3.17 3.66 -1.56", "W 0.00 1.83 0.01", "S 1.59 0.91 1.57", "S 1.58 0.92 -1.56", "W -1.59 4.58 0.00", "S 0.00 3.66 1.57", "S 0.00 3.66 -1.56", "W 1.59 4.58 0.00", "S 3.17 3.66 1.56", "W -1.58 -0.92 0.00", "S 0.00 -1.83 1.56", "S 0.00 -1.83 -1.56", "W 1.58 -0.92 0.00", "S 3.17 -1.83 1.56", "S 3.17 -1.83 -1.56", "S -3.17 -1.83 1.56", "S -3.17 -1.83 -1.56", "S -4.76 0.92 1.56", "S -4.75 0.92 -1.56", "W -3.17 1.83 0.00", "S -1.59 0.91 1.57", "S -1.58 0.92 -1.56"], "top_of_the_path": ["Cd -0.90 1.78 0.00", "W 3.67 1.55 0.00", "S -3.23 3.62 1.54", "S -3.23 3.62 -1.54", "W 1.45 2.51 0.00", "S 1.95 0.85 1.62", "S 1.95 0.85 -1.62", "W -1.64 4.62 0.00", "S 0.07 3.81 1.57", "S 0.07 3.81 -1.58", "W 1.55 4.99 0.00", "S 3.11 3.60 1.50", "W -1.80 -0.97 0.00", "S -0.05 -1.70 1.53", "S -0.05 -1.70 -1.53", "W 1.67 -0.88 0.00", "S 3.24 -1.84 1.55", "S 3.24 -1.84 -1.55", "S -3.33 -1.92 1.56", "S -3.33 -1.92 -1.56", "S -5.01 0.83 1.60", "S -5.01 0.83 -1.60", "W -3.51 1.73 0.00", "S -2.11 0.68 1.76", "S -2.11 0.68 -1.75"]}, "run_times": ["relaxation with r²SCAN+rVV10 in our DFT code (3 atoms): 5 s on 8 vCPUs (AMD EPYC).", "starting structures, relaxed by the learned potential PET-MAD-S 1.6 (81 atoms): 47 s on 4 vCPUs (AMD EPYC).", "r²SCAN+rVV10 relaxations in our DFT code, with searches for lower electronic states, 10 runs (81 to 82 atoms): 52 to 164 s each on 16 vCPUs (AMD EPYC, Intel Xeon).", "a search for resting places and paths, by the learned potential PET-MAD-S 1.6 (82 atoms): 1,497 s on 8 vCPUs (Intel Xeon).", "r²SCAN+rVV10 climbing elastic band in our DFT code, with a search for lower electronic states at its top, 2 runs (82 atoms): 549 to 821 s each on 16 vCPUs (AMD EPYC, Intel Xeon).", "single points in our DFT code, with searches for lower electronic states, by r²SCAN+rVV10, rev-vdW-DF2, RPBE, 4 runs (1 to 82 atoms): 16 to 681 s each on 16 vCPUs (AMD EPYC, Intel Xeon).", "HSE06+rVV10 single point in our DFT code, started from r²SCAN+rVV10's, with searches for lower electronic states, 3 runs (81 to 82 atoms): 24 to 37 s each on one H200.", "single points in our DFT code, with searches for lower electronic states, by r²SCAN+rVV10 (81 atoms): 161 s on 16 vCPUs (AMD EPYC).", "HSE06+rVV10 single point in our DFT code, started from r²SCAN+rVV10's, with searches for lower electronic states (1 atoms): 13 s on one H100.", "r²SCAN+rVV10 relaxation of the solid metal in our DFT code (2 atoms): 7 s on 8 vCPUs (AMD EPYC)."]}